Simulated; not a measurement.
{"material": "amorphous Ga₆₁Si₂₄In₈Zn₇ oxide", "nominal_atomic_percent": {"Ga": 23.6, "In": 3.09, "O": 61.32, "Si": 9.28, "Zn": 2.71}, "how_its_cells_were_made": "The learned potential PET-MAD-S 1.6 cooled 6 melts of about 97 atoms (starting temperature 3300 to 4100 K) at 72 to 91 K/ps, with its pressure corrected to DFT's, to 45% of their starting temperature, and then to 300 K in a few ps. VASP, in r²SCAN+rVV10 without spin, then relaxed each glass's atoms and volume at 0 K. Springs kept the hot anions from pairing. So fast a quench leaves more disorder than a real glass has, and the composition may really crystallise or unmix.", "cell": "Number 5 of 6. One cell's values scatter about the glass's.", "atoms_in_the_cell": {"Ga": 23, "In": 3, "O": 60, "Si": 9, "Zn": 3}, "structure": {"method": "A learned potential's quench, last relaxed in r²SCAN+rVV10 by our DFT code.", "cubic_cell_side_angstrom": 10.692, "positions_angstrom": {"Ga": [[4.91, 2.43, 6.06], [5.02, 1.6, 3.45], [2.94, 5.29, 6.68], [8.65, 7.48, 1.24], [1.55, 1.0, 3.89], [3.12, 10.34, 1.95], [5.78, 4.4, 8.24], [2.82, 10.63, 6.81], [0.17, 4.66, 8.35], [8.02, 0.8, 4.29], [3.26, 6.87, 1.35], [6.14, 1.46, 8.97], [2.92, 2.82, 8.18], [10.23, 3.46, 4.33], [6.71, 2.22, 1.35], [7.74, 10.31, 0.37], [0.81, 3.8, 0.89], [0.88, 8.58, 2.35], [3.68, 2.41, 0.46], [6.14, 5.99, 10.62], [5.69, 8.56, 2.14], [8.35, 2.5, 7.12], [3.85, 6.89, 4.36]], "In": [[2.96, 4.03, 3.47], [8.64, 4.25, 10.2], [8.11, 10.18, 7.6]], "O": [[7.68, 6.79, 5.33], [2.6, 8.59, 1.5], [0.17, 8.21, 9.0], [3.23, 1.2, 3.15], [6.54, 4.16, 10.03], [2.33, 10.44, 8.52], [2.59, 5.49, 4.96], [1.06, 8.19, 6.54], [8.74, 9.54, 9.68], [9.25, 3.72, 8.27], [3.32, 1.69, 6.76], [7.57, 9.72, 4.29], [3.75, 5.86, 2.76], [2.94, 0.65, 0.34], [9.53, 1.84, 3.45], [4.96, 10.23, 2.21], [8.91, 3.53, 5.64], [5.99, 10.38, 8.26], [1.24, 10.42, 2.59], [0.48, 10.55, 10.27], [8.43, 2.88, 1.13], [9.24, 8.62, 6.87], [5.48, 0.85, 5.16], [6.96, 5.49, 7.33], [5.19, 7.15, 0.98], [5.3, 8.03, 3.84], [4.18, 9.43, 6.54], [8.5, 0.91, 6.08], [8.95, 0.31, 1.5], [6.35, 8.15, 7.2], [4.2, 4.03, 7.28], [1.27, 2.77, 4.28], [10.22, 8.46, 0.87], [1.71, 2.18, 9.44], [10.2, 6.19, 7.46], [10.65, 8.65, 4.14], [4.45, 2.4, 9.41], [2.72, 6.5, 10.37], [4.98, 5.94, 9.17], [6.88, 1.64, 3.09], [1.56, 10.47, 5.42], [10.38, 5.38, 4.61], [7.98, 6.24, 0.07], [0.24, 2.09, 1.13], [9.04, 6.75, 2.83], [1.67, 4.11, 7.54], [10.47, 4.4, 2.37], [0.02, 4.75, 10.22], [4.64, 3.22, 4.42], [2.8, 6.69, 7.79], [7.34, 8.77, 1.3], [4.93, 6.37, 5.86], [2.58, 8.29, 4.34], [8.03, 1.34, 8.64], [0.97, 6.7, 2.43], [4.34, 8.4, 9.06], [6.33, 2.7, 7.37], [6.47, 0.89, 0.07], [2.58, 3.68, 1.29], [5.0, 2.69, 1.69]], "Si": [[9.53, 1.77, 1.78], [1.84, 0.59, 9.79], [10.5, 7.79, 7.47], [3.63, 6.91, 9.12], [1.28, 8.83, 5.09], [5.13, 9.06, 7.81], [10.43, 5.9, 3.07], [10.3, 9.22, 10.11], [6.43, 6.69, 6.35]], "Zn": [[8.89, 5.43, 6.06], [5.59, 9.65, 4.81], [8.74, 8.27, 4.64]]}}, "density": {"method": "The volume that VASP's r²SCAN+rVV10 gave after the learned potential's quench.", "known_error": "It was 4% from the measured density (root mean square) in 45 oxide glasses and dense films.", "g_per_cm3": 4.56}, "thermal_conductivity": {"method": "Calculated by the harmonic theory of Allen and Feldman, in r²SCAN+rVV10 without spin, by our plane-wave PAW DFT code. That relaxed the cell's atoms again at its volume, to 0.003 eV/Å, and found its force constants by perturbation theory, at 500 eV and Γ. They were interpolated to 4×4×4 wavevectors, with the long-ranged forces of the Born charges. A mode's diffusivity sums its couplings to the others by the heat flux, and we gave that sum's delta function a Gaussian's standard deviation of 1.2 meV, which is four spacings of the lower half of the modes. The modes have Bose–Einstein statistics, and the structure is frozen at every temperature. Anharmonicity, the long free paths of sound waves, any electrons' heat and a film's interfaces are left out.", "known_error": "It usually reads low, and it failed its check on films. For about 55 bulk oxide glasses at room temperature, it gave a median 0.8 of the measured value, and 0.65 to 1.1 for eight in ten. About a quarter of those were measured as diffusivities, which we multiplied by our own heat capacities. For 19 oxide and nitride films the median was 0.8 too, but that range was 0.5 to 1.6, and it predicted the changes between one laboratory's films no better than assuming none. In–Zn and In–Ga–Zn oxides read 0.45 to 0.75, and no oxide of Hf or Zr could be checked. Other temperatures are nearly unchecked, and the cold values can be much lower still, as Si₃N₄'s was at 100 K.", "at_300_k_w_per_m_k": 0.731, "along_x_y_and_z_at_300_k_w_per_m_k": [0.704, 0.746, 0.744], "by_temperature_w_per_m_k": {"100 K": 0.414, "150 K": 0.545, "200 K": 0.631, "250 K": 0.689, "300 K": 0.731, "400 K": 0.784, "500 K": 0.815, "600 K": 0.834}}, "dielectric_response": {"method": "Perturbation theory in r²SCAN+rVV10 by our DFT code, on a shifted 2×2×2 mesh, with the ions' part from the harmonic modes at Γ. One soft mode can dominate that part in a cell.", "known_error": "These weren't themselves checked against measurements. In 356 oxide cells both constants were a median 2% above those of a method in VASP, whose static constant erred by about 25% against measured oxides. That one was 1.6 to 1.8 times too high for five of nine films with much La or Zr, and only 0.4 to 0.6 of the four highest measured constants, those of Nb₂O₅, SrTa₂O₆, LaLuO₃ and a bismuth borate.", "electronic_dielectric_constant": 3.2, "static_dielectric_constant": 8.81, "mean_born_charges_e": {"Ga": 2.9, "In": 3.17, "O": -1.87, "Si": 3.28, "Zn": 2.17}}, "run_times": ["r²SCAN+rVV10 relaxation, perturbation theory with a field and Allen–Feldman sums in our DFT code (98 atoms): 608 s on 16 vCPUs (AMD EPYC)."]}